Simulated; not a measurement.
{"formula": "Ba3Ca4Au4", "space_group": "Immm", "property": "optical response and colour of a metal", "method": {"name": "r²SCAN", "program": "dft", "known_error": "In our tests on 21 metals, its reflectance near 633 nm missed the measured one by 4 percentage points in the median, but by 19 to 28 in copper, TiN and AuAl₂, and in an earlier test by 38 in VN."}, "notes": ["The spectrum is that of independent particles, without local fields or spin–orbit coupling. The free electrons' damping isn't calculated, but taken as 0.1 eV. The transitions between bands are smeared by 0.1 eV, and their lifetimes, which would smooth peaks and dips, are left out.", "A reflectance is a flat surface's at normal incidence, and the colour is that of its mirror reflection in daylight. They and ε are means over polarisations. The film is free-standing and has that mean ε, and the sunlight is AM1.5G. The sphere is far smaller than the wavelength, and a value for a range is a mean over photon energy.", "r²SCAN puts the filled d bands of Au too high, so any transitions from them begin too low, in a true metal by some tenths of an eV.", "The lowest plasmon is taken as the first energy at which ε₁ rises through zero with an ε₂ under 2, or under 5 if that zero is sharp. The strongest peak of energy loss can lie far higher."], "structure": {"cell": {"a": 4.374, "b": 9.466, "c": 17.6}, "sites": [["Ba", "2a", 0, 0, 0], ["Ba", "4j", 0.5, 0, 0.3965], ["Ca", "8l", 0, 0.3121, 0.3255], ["Au", "4h", 0, 0.2211, 0.5], ["Au", "4i", 0, 0, 0.2443]], "relaxed_in": "r²SCAN", "starting_structure": "a calculated one from the Alexandria database"}, "values": {"unscreened_plasma_energy_of_free_electrons_eV": 2.55, "least_unscreened_plasma_energy_over_polarisations_eV": 2.38, "polarisation_of_plasmon_and_onset": "along c", "lowest_plasmon_eV": 3.51, "interband_onset_eV": null, "width_of_clear_window_above_plasmon_eV": 0.0, "reflectance_percent": {"450 nm": 58, "550 nm": 64, "633 nm": 68, "650 nm": 68}, "permittivity_at_633_nm": {"ε1": -9.5, "ε2": 9.0}, "interband_ε2": {"0.5 eV": 62, "0.75 eV": 44, "1 eV": 29, "1.25 eV": 23, "1.5 eV": 17, "2 eV": 8.2, "3 eV": 2.4, "5 eV": 5.6}, "plasmonic_quality_−ε1/ε2_at_633_nm": 1.1, "colour_CIELAB": {"L*": 84, "a*": -1, "b*": 6, "C*": 7}, "sunlight_absorbed_by_an_opaque_piece_percent": 36, "daylight_through_a_10_nm_film_percent": 49, "width_of_hyperbolic_range_eV": 0.0, "absorption_of_a_small_sphere_in_water_um2_per_um3": {"400 to 700 nm": 55, "700 to 1350 nm": 6.4}, "mean_interband_ε2_from_800_to_2500_nm": 33}, "ground_state": {"method": "r²SCAN", "program": "dft", "energy_above_hull_meV_per_atom": 38, "magnetic_order": "none"}, "notes_on_the_results": {"notes": ["The free electrons' plasma energy is 2.55 eV (2.4 along a, 2.5 along b and 2.8 along c). The plasmon is given for light polarised along c, where the crystal conducts best. With the transitions between bands, the lowest plasmon lies at 3.51 eV, where that polarisation's ε₁ rises through zero and ε₂, with the free electrons' part, is 2.0. By axis, the lowest plasmons are: 3.30 eV along a, 3.44 eV along b and 3.51 eV along c.", "Up to 8 eV, the mean ε₂ of the transitions between bands has a local peak of 5.8 at 5.2 eV. For light polarised along c, the ε₂ of the transitions between bands is already over 1 at 0.3 eV, the lowest energy that is looked at, so no onset is given. It is over 1 at the plasmon, so no clear window, in which it would stay under 1, opens there.", "At 633 nm, depending on the polarisation, it reflects 71% along a, 69% along b and 65% along c, a contrast of 6 points.", "Between 0.5 and 5 eV, a small sphere of it in water absorbs with its most prominent peak at 2.84 eV, where its cross-section for each volume is 107 μm² per μm³ and ε is −3.2 + 2.5i for the polarisation that absorbs most. The sphere's plasmon needs ε₁ near −3.5 and a small ε₂.", "From 7.75 eV to 8 eV, the highest that is looked at, ε₁ is negative for one polarisation and positive for another, and that is the widest of several such stretches. But to count as hyperbolic it has to be larger in size than ε₂ in both, and no such range is 0.05 eV wide. Within that stretch it comes nearest at 7.96 eV, where ε is 0.30 + 1.4i along a, −0.25 + 1.5i along b and 0.13 + 1.3i along c."]}, "run_times": {"this_property": ["r²SCAN single point with independent-particle optics (11 atoms, 192 k-points, 96-point k-mesh for the optics, 207 bands, k·p interpolation between the k-points): 2.2 min on 4 vCPUs (AMD EPYC)."]}}